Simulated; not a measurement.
{"formula": "LaY2Ru2", "space_group": "P4/mbm", "property": "optical response and colour of a metal", "method": {"name": "r²SCAN", "program": "dft", "known_error": "In our tests on 21 metals, its reflectance near 633 nm missed the measured one by 4 percentage points in the median, but by 19 to 28 in copper, TiN and AuAl₂, and in an earlier test by 38 in VN."}, "notes": ["The spectrum is that of independent particles, without local fields or spin–orbit coupling. The free electrons' damping isn't calculated, but taken as 0.1 eV. The transitions between bands are smeared by 0.1 eV, and their lifetimes, which would smooth peaks and dips, are left out.", "A reflectance is a flat surface's at normal incidence, and the colour is that of its mirror reflection in daylight. They and ε are means over polarisations. The film is free-standing and has that mean ε, and the sunlight is AM1.5G. The sphere is far smaller than the wavelength, and a value for a range is a mean over photon energy. The dip is the lowest clear local minimum from 390 to 750 nm, and its place is only rough.", "r²SCAN misplaces the f levels of La, so the transitions from or to them are unreliable.", "The lowest plasmon is taken as the first energy at which ε₁ rises through zero with an ε₂ under 2, or under 5 if that zero is sharp. The strongest peak of energy loss can lie far higher. Over 8 eV ε₁ often grazes zero, so the plasmon can be many eV wide, and another zero could have counted. Its energy hasn't been tested against measurement."], "structure": {"cell": {"a": 8.063, "c": 3.534}, "sites": [["La", "2a", 0, 0, 0], ["Y", "4h", 0.1422, 0.6422, 0.5], ["Ru", "4g", 0.3424, 0.8424, 0]], "relaxed_in": "r²SCAN", "starting_structure": "a calculated one from the Open Quantum Materials Database"}, "values": {"unscreened_plasma_energy_of_free_electrons_eV": 3.2, "least_unscreened_plasma_energy_over_polarisations_eV": 2.71, "polarisation_of_plasmon_and_onset": "along c", "lowest_plasmon_eV": 10.04, "interband_onset_eV": null, "reflectance_percent": {"450 nm": 57, "550 nm": 57, "633 nm": 58, "650 nm": 57}, "permittivity_at_633_nm": {"ε1": 0.79, "ε2": 26}, "dip_in_reflectance": {"wavelength_nm": 440, "reflectance_percent": 56}, "interband_ε2": {"0.5 eV": 32, "0.75 eV": 40, "1 eV": 48, "1.25 eV": 47, "1.5 eV": 40, "2 eV": 26, "3 eV": 20, "5 eV": 6.0}, "colour_CIELAB": {"L*": 80, "a*": 1, "b*": 0, "C*": 1}, "sunlight_absorbed_by_an_opaque_piece_percent": 39, "daylight_through_a_10_nm_film_percent": 18, "width_of_hyperbolic_range_eV": 0.0, "absorption_of_a_small_sphere_in_water_um2_per_um3": {"400 to 700 nm": 12, "700 to 1350 nm": 3.6}, "mean_interband_ε2_from_800_to_2500_nm": 44}, "ground_state": {"method": "r²SCAN", "program": "dft", "energy_above_hull_meV_per_atom": 116, "magnetic_order": "none"}, "notes_on_the_results": {"notes": ["The free electrons' plasma energy is 3.20 eV (2.7 across c and 4.0 along c). The plasmon is given for light polarised along c, where the crystal conducts best. That polarisation's ε₁ first rises through zero at 0.78 eV, but with an ε₂ of 30 that is too damped to count as a plasmon. The lowest zero that is sharp, or has little loss, is the plasmon at 10.04 eV.", "Up to 8 eV, the mean ε₂ of the transitions between bands has a local peak of 47 at 1.1 eV. For light polarised along c, the ε₂ of the transitions between bands is already over 1 at 0.3 eV, the lowest energy that is looked at, so no onset is given. A clear window, in which it stays under 1 just above the plasmon, is looked for only where the plasmon lies under 5 eV.", "The absorption of a small sphere of it in water has no strong, clear peak between 0.5 and 5 eV, but rises to 79 μm² per μm³ by 5 eV. The sphere's plasmon needs ε₁ near −3.5 and a small ε₂.", "From 2.17 eV to 2.61 eV, ε₁ is negative for one polarisation and positive for another, and that is the widest of several such stretches. But to count as hyperbolic it has to be larger in size than ε₂ in both, and no such range is 0.05 eV wide. Within that stretch it comes nearest at 2.49 eV, where ε is −2.1 + 23i across c and 2.0 + 22i along c."]}, "run_times": {"this_property": ["r²SCAN single point with independent-particle optics (10 atoms, 252 k-points, 63-point k-mesh for the optics, 197 bands, k·p interpolation between the k-points): 63 s on 4 vCPUs (AMD EPYC)."]}}